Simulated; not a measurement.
{"step": "WOF4* → WOF3* + F*", "covered_by": "Si*, 18 in the cell, or 14.5 a nm²", "face": "tetragonal WSi₂(112)", "about": "Part of a network of reactions for the thermal atomic layer deposition of WSi2 on itself. The slab was cut from the crystal at rev-vdW-DF2's lattice (a = 3.226, c = 7.858 Å), and is 8.4 Å thick, with its lowest 57% of atoms held and Si outermost. In rev-vdW-DF2 it had the lowest surface energy of 19 endings of 9 low-index faces that aren't polar, each in its smallest cell, at chemical potentials midway between those of the film's equilibria with its two neighbouring solids. In rev-vdW-DF2's tests of this slab with Cl, CO and an adatom, a finer k-mesh than the energies' moved an energy of adsorption by up to 0.005 eV (0.3%), a wider cell (where the site was the same) by 0.04 eV (2.4%), and more held layers by 0.09 eV (5.5%), where the percentages are of those energies' mean size. Its outer atoms shift off their symmetric places, in patterns that lie within 0.02 eV a cell of one another. The film is taken to be this form of the crystal, though it may grow in another, or be amorphous.", "method": "Plane-wave PAW DFT in our DFT code. rev-vdW-DF2 made the structures and vibrations, from starts that learned potentials proposed, and r²SCAN+rVV10, optB88-vdW and RPBE are single points on those structures. optB88-vdW is close kin to rev-vdW-DF2, so their agreement shows little. RPBE has no dispersion, so it binds large fragments too weakly, to the slab and to each other. A star marks what is adsorbed. Energies are electronic, with no zero-point energy unless they say so. PET-MAD ran with D3 dispersion. The slab is W24Si60, with its lowest 48 atoms held, in a cell of 1.24 nm² by 27.5 Å, with a dipole correction. Its k-mesh is 2×2 shifted for structures and 3×3 for energies, which are extrapolated from a Gaussian smearing of 0.2 eV. Each energy had a search for lower electronic states. rev-vdW-DF2's also tested for a magnet, and the other methods have spin only where it found one. In a bond or a structure the slab's atoms are marked (s) and the layer's (l), and z is from the slab's highest atom under the layer alone. Atoms count as bonded within 1.22 times the sum of their covalent radii plus 0.1 Å, and hollows of different stacking aren't told apart. Wavenumbers are with the slab held still, so by the reduced mass the stretch of a bond to one of its atoms is too low, by up to about half where that atom is much the lighter. The layer is held still too, so the stretch of a heavy atom's bond to one of its light atoms can be several times too low. The layer serves as the surface. Its atoms stay near their places in the lowest arrangement found in which all touch the slab, and none of the slab's moves by over about 1.8 Å. Each energy is taken against that layer alone. Whatever the equation names is added to the whole layer. Whether such a layer would form, or last at a process's temperature, isn't tested here. Each reactant and product is at its lowest found, in a cell of its own with the whole layer. But WOF4* was sought by landing the free molecule, so a lower form may lie behind a barrier. A path may pass through such a form, and the values still count from the given one.", "the_layer_alone_in_rev-vdW-DF2": {"copies_by_their_bonds": {"Si to 1 Si": 7, "Si to 2 Si and 1 W": 6, "Si to 2 Si": 2, "Si to 1 Si and 1 W": 1, "Si to 3 Si and 1 W": 1, "Si to 3 Si": 1}, "contacts_of_bonding_length_between_copies": {"Si–Si": 27}, "it_rebuilds_the_face": "It moves atoms of the slab by up to about 1.4 Å."}, "search": "The learned potential PET-MAD began 18 scans and 40 guesses with the bonds half made, and refined the lowest. DFT tried 1 of its lowest paths, and a lower one may exist. Moves between sites are taken to be faster than the step.", "known_errors": ["Against 15 barriers of small molecules on Ru, Rh, Ir and NiAl, derived from measurements (three are those of functionals that match molecular beams, one of them RPBE), the mean absolute error was 0.41 eV (46% of the mean size) in rev-vdW-DF2, 0.50 (55%) in r²SCAN+rVV10, 0.35 (39%) in optB88-vdW and 0.16 (18%) in RPBE. On average rev-vdW-DF2 put the 7 from the gas 0.56 eV (77%) too low, the 5 splittings on the surface 0.29 eV (31%) too low and the 3 recombinations 0.28 eV (22%) too high. In rev-vdW-DF2, 29 differences between them of over 0.2 eV (0.87 on average) were 58% off, and 86% had the right sign. So rev-vdW-DF2 missed our pass mark (0.2 eV and 25%, with differences under 50% off and 85% right in sign). RPBE met it. Trends between faces are barely tested. No measured case had a halogen, a precursor or a large ligand, or was on Mo or a silicide.", "In all 26 whole reactions that were checked against tabulated enthalpies (of metal halides, carbonyls and RuO₄), all four methods put the way from the gaseous precursor to the film too far uphill, by a mean 1.6 to 1.9 eV a molecule (47% to 57% of the mean size). Their spread doesn't show this error, and how it's shared among the steps is unknown.", "That check is of clean faces. Among spectators only two values were checked, water's binding among O on Ru and CO's barrier to burning among O on Rh (with 0.44 of a layer, against the measured 0.5), and the mean absolute error was 0.18 eV (20% of the mean size) in rev-vdW-DF2, 0.33 (37%) in r²SCAN+rVV10, 0.18 (21%) in optB88-vdW and 0.27 (30%) in RPBE. These are too few for a pass.", "A lower arrangement may exist. A fragment that is no step's reactant has seldom had such a start.", "Of 161 random states and tops on covered faces, a search twice as long from another seed found one lower by over 0.1 eV for 29 (18%), by 1.12 eV at most, and only a higher one for 25. It found one for 1 of the 2 that had none.", "In 14 random cases with no spin in the narrower cells, VASP's r²SCAN+rVV10 gave the saddles' heights over their two ends within 0.008 eV of this program's on average (1.0% of their mean size), and 0.04 eV at worst."], "outcome": "The top is a saddle that was converged on DFT's forces, with a negative curvature along its mode. DFT relaxations from its two sides gave the structures before and after it. Those could stop at 0.05 eV/Å, so either may be a shelf and no true minimum.", "top_above_the_reactants_eV": {"covered": {"rev-vdW-DF2": 0.35, "r²SCAN+rVV10": 0.35, "optB88-vdW": 0.35, "RPBE": 0.53, "range": "0.18 eV, 46% of their mean size (0.00 eV without RPBE)"}, "clean": {"rev-vdW-DF2": 0.03, "r²SCAN+rVV10": -0.23, "optB88-vdW": 0.07, "RPBE": 0.45}}, "top_above_the_free_molecule_eV": {"covered": {"rev-vdW-DF2": -0.33, "r²SCAN+rVV10": -0.46, "optB88-vdW": -0.49, "RPBE": 0.48, "range": "0.97 eV, 220% of their mean size (0.16 eV without RPBE)", "signs": "differ, but only by RPBE's"}, "clean": {"rev-vdW-DF2": -0.53, "r²SCAN+rVV10": -0.85, "optB88-vdW": -0.63, "RPBE": 0.43}}, "rise_of_the_top_from_the_clean_face_eV": {"rev-vdW-DF2": 0.2, "r²SCAN+rVV10": 0.4, "optB88-vdW": 0.14, "RPBE": 0.05, "range": "0.35 eV, 177% of their mean size (0.26 eV without RPBE)", "signs": "agree"}, "rates": {"about": "By transition-state theory, at kT/h over the highest in free energy of the top and the two sides, with no tunnelling, diffusion or count of equivalent paths. Where two fragments meet, a constant is per site, and is to be multiplied by both coverages. The adsorbate's atoms vibrate harmonically on a rigid slab, with imaginary modes and those under 50 cm⁻¹ raised to that, which understates the entropy of what is loosely bound. They leave out the layer's own vibrations and the entropy of its arrangements. The products apart have no energy here, so no rise to them is counted.", "°C": [200, 300, 400], "forward": {"rev-vdW-DF2_zero_point_change_to_the_top_eV": -0.02, "rev-vdW-DF2_prefactor_over_the_top_at_300_°C_per_s": "2.4e+12", "log10_rate_constant_per_s": {"rev-vdW-DF2": [8.8, 9.5, 9.9], "r²SCAN+rVV10": [8.9, 9.5, 10.0], "optB88-vdW": [8.9, 9.5, 10.0], "RPBE": [7.0, 8.0, 8.6], "range": [1.9, 1.5, 1.4], "range_without_RPBE": [0.1, 0.0, 0.1]}}, "from_the_gas": {"about": "Of an ideal gas that is trapped at every collision, and then either leaves or takes this step, on 15 sites a nm².", "collisions_per_site_and_s_at_10_Pa": [4900.0, 4400.0, 4100.0], "log10_chance_per_collision": {"rev-vdW-DF2": [-0.9, -1.2, -1.5], "r²SCAN+rVV10": [-0.1, -0.4, -0.7], "optB88-vdW": [-0.1, -0.2, -0.5], "RPBE": [-9.4, -8.3, -7.5], "range": [9.3, 8.1, 7.0], "range_without_RPBE": [0.8, 1.0, 1.0]}}}, "in_rev-vdW-DF2": {"apart": {"WOF4*": "W to 1 Si", "F*": "F to 1 Si"}, "along_the_path": {"before": {"eV_against_the_top_on_the_structures_mesh": -0.35, "parting_W1–F5_Å": 1.88, "bonded": "W to 1 Si"}, "top": {"eV_against_the_top_on_the_structures_mesh": 0.0, "parting_W1–F5_Å": 2.04, "bonded": "W to 1 Si; F to 1 Si"}, "after": {"eV_against_the_top_on_the_structures_mesh": -0.31, "parting_W1–F5_Å": 3.03, "bonded": "W to 1 Si; F to 1 Si"}}, "at_the_top": {"bonds_to_the_slab_Å": {"W1–Si(l)": [2.83], "F5–Si(l)": [2.06]}, "own_bonds_Å": {"W1–F2": 1.87, "W1–F3": 1.85, "W1–F4": 1.88, "W1–F5": 2.04, "W1–O6": 1.71}, "bader_charge_e": -0.49, "bader_charges_e": {"W1": 2.89, "F2": -0.62, "F3": -0.59, "F4": -0.64, "F5": -0.77, "O6": -0.75}, "work_function_eV": {"the_layer_alone": 4.77, "with_it": 5.31}, "wavenumbers_cm-1": "91i 24 32 42 76 91 161 181 185 242 258 269 292 374 609 630 670 972", "structure_Å": "W1 0.00 0.00 4.60; F2 -0.60 -1.78 4.65; F3 1.56 -0.51 5.46; F4 0.85 1.57 4.02; F5 -1.49 0.46 3.28; O6 -1.04 0.66 5.78; Si(l) 0.74 -0.97 2.04; Si(l) -1.58 1.43 1.47"}}, "notes": ["WOF4* is taken as it lands from the gas, with no full bond from its W to the slab. A form with one may be much lower, and may be the one in which it lands on another face.", "On the clean face, the saddle's mode hardly changes the reacting W–F distance, so it's mainly another motion, such as a turn, a slide or an approach to the slab.", "The two faces' tops are bound in unlike ways, so their difference includes a change of path.", "Where a top lies below the reactants or the products, the barrier is only the rise to the higher of those."], "doubts": ["Some of these results are doubtful; see the notes after them."], "notes_on_the_results": {"doubts": ["In rev-vdW-DF2 3 of 5 starts of WOF4* didn't stay as they were. The lowest of those moved an atom of the surface by 1.7 Å, 0.17 eV above the given state.", "F* moves an atom of the slab or the layer by 1.47 Å, so it doesn't simply lie on the face as that was cut."]}, "run_times": ["a search for a fragment's layers with the learned potential PET-MAD (113 atoms): 3,032 s on 16 vCPUs (AMD EPYC).", "anneals by molecular dynamics, and relaxations with a learned potential, and not DFT (102 atoms): 103 s on one shared H100.", "relaxations with a learned potential, and not DFT (102 atoms): 2 s on one shared H100.", "rev-vdW-DF2 relaxation of a slab in our DFT code, 5 runs (102 atoms): 54 to 169 s each on 16 vCPUs (AMD EPYC, Intel Xeon).", "rev-vdW-DF2 single point on a slab in our DFT code, with a search for lower electronic states, 4 runs (102 to 108 atoms): 28 to 286 s each on 16 vCPUs (AMD EPYC).", "a search for a fragment's poses with the learned potential PET-MAD (108 atoms): 1,060 s on 16 vCPUs (AMD EPYC).", "a search for a step's saddles with the learned potential PET-MAD (108 atoms): 3,160 s on 16 vCPUs (Intel Xeon).", "rev-vdW-DF2 search for a saddle and its ends in our DFT code, with the learned potential PET-MAD choosing the steps (108 atoms): 1,247 s on 16 vCPUs (Intel Xeon).", "r²SCAN+rVV10 single point on a slab in our DFT code, with a search for lower electronic states, 2 runs (102 to 108 atoms): 154 to 460 s each on 16 vCPUs (AMD EPYC, Intel Xeon).", "optB88-vdW single point on a slab in our DFT code, with a search for lower electronic states, 2 runs (102 to 108 atoms): 45 to 86 s each on 16 vCPUs (AMD EPYC, Intel Xeon).", "RPBE single point on a slab in our DFT code, with a search for lower electronic states, 2 runs (102 to 108 atoms): 51 to 79 s each on 16 vCPUs (AMD EPYC, Intel Xeon).", "rev-vdW-DF2 force constants of an adsorbate by finite differences in our DFT code (108 atoms): 434 s on 16 vCPUs (AMD EPYC)."]}